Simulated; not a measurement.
{"formula": "Sr2CuO2(CO3)", "space_group": "I-42m", "property": "refractive index and optical absorption", "method": {"name": "r²SCAN by independent particles, moved to HSE06's gap, without excitons, local fields, phonons or spin–orbit coupling", "program": "dft", "known_error": "We have no test on magnets, and in our tests on 54 other crystals with direct gaps over 1.2 eV, it missed the refractive index measured below the gap by 3% on average."}, "notes": ["The onsets share the error of HSE06's gap. In our tests on nine magnetic oxides of copper, HSE06's gap was always wider than the measured one, by 1.4 eV on average.", "Coordinates of k are in the reciprocal axes of the conventional cell.", "The remaining notes are on the crystal's structure and ground state.", "r²SCAN can choose the wrong magnetic order, or give one to a crystal that really has none."], "caution": "Some of these results are doubtful; see the notes after them.", "structure": {"cell": {"a": 5.498, "c": 15.173}, "sites": [["Sr", "8h", 0, 0.5, 0.1126], ["Cu", "2a", 0, 0, 0], ["Cu", "2b", 0, 0, 0.5], ["C", "4e", 0, 0, 0.246], ["O", "4e", 0, 0, 0.161], ["O", "8i", 0.1439, 0.1439, 0.2877], ["O", "8i", 0.2478, 0.2478, 0.5039]], "relaxed_in": "r²SCAN", "starting_structure": "a calculated one from the Alexandria database"}, "values": {"refractive_index_at_long_wavelengths": 1.93, "electronic_permittivity": 3.72, "refractive_index_at_589_nm": 2.02, "refractive_index_at_589_nm_by_polarisation": {"across c": 2.14, "along c": 1.76}, "birefringence_at_long_wavelengths": 0.27, "birefringence_at_589_nm": 0.375, "abbe_number": 12, "onset_of_direct_absorption_at_1_per_μm_eV": 3.54, "onset_above_band_gap_eV": 0.92, "onset_of_direct_absorption_at_10_per_μm_eV": 3.61, "direct_absorption_at_589_nm_per_μm": 0, "efficiency_of_an_ideal_solar_cell_0.5_μm_thick_by_direct_absorption_percent": 0.8}, "ground_state": {"method": "r²SCAN", "program": "dft", "energy_above_hull_meV_per_atom": 31, "magnetic_order": "ferrimagnetic"}, "notes_on_the_results": {"notes": ["Every transition is moved up by 2.41 eV, which makes the least direct gap 3.54 eV, as in HSE06. The band gap in HSE06 is 2.63 eV, and without phonons nothing is absorbed between the two.", "The transition across r²SCAN's least direct gap, at the zone-boundary point k = (0.5, 0.5, 0), is forbidden or nearly so: its Kane energy 2|p|²/m is under 0.01 eV. The first transition at that point whose mean Kane energy is 1 eV or more lies 2.84 eV higher. But absorption is strong just above that gap, so the transition across the least direct gap doesn't describe the edge.", "Some polarisation reaches 1 per μm at 3.54 eV, and at 6.80 eV all of them do, a spread of 3.26 eV. By axis, it is first reached at 3.54 eV across c and 6.80 eV along c.", "Up to 11 eV, the mean ε₂, smoothed by 0.1 eV, has peaks of 6.3 at 3.8 eV, 0.98 at 5.6 eV, 1.1 at 7.2 eV and 5.9 at 10.4 eV.", "Sunlight (AM1.5G) offers 4.7 mA/cm² above the band gap of 2.63 eV, of which a film 500 nm thick on a mirror, with no reflection at its front, absorbs 0.4 by direct transitions. With only the radiative loss of a perfect absorber with that gap, a film's efficiency would be 0.8%. With so indirect a gap a real film also absorbs with a phonon's help, as silicon does, and could be far more efficient. That is as uncertain as the absorption near the edge.", "The shift exceeds the gap that it corrects, so the strength of the absorption near the edge is uncertain. Where that absorption is strong, the index is uncertain too, even at long wavelengths. In a magnet one shift for all transitions is crude, and those within an ion's own shell, which colour many such crystals, are missing. Local fields, which are strong in a molecule or a molecular ion, would lower the index most along its bonds, and can halve the birefringence, though they hardly changed a carbonate's.", "The remaining notes are on the crystal's structure and ground state.", "Another structure of this formula, one from the Materials Project in space group I-4, lies 8 meV per atom below the crystal.", "Its opposed Cu moments are equal, as in an antiferromagnet, and it counts as ferrimagnetic only because no symmetry relates their sites.", "Without a U, the gap in r²SCAN of a compound with moments on an open d shell can be several times too narrow."]}, "run_times": {"this_property": ["HSE06 single point with band energies (18 atoms, 32 k-points, bands at 2 k-points, spin-polarised): 48 s on 16 vCPUs (AMD EPYC).", "r²SCAN single point with independent-particle optics (18 atoms, 200 k-points, 100-point k-mesh for the optics, 145 bands, k·p interpolation between the k-points, spin-polarised): 39 s on 16 vCPUs (AMD EPYC).", "r²SCAN single point with independent-particle optics (18 atoms, 200 k-points, 1 k-point for the optics, 44 empty bands, spin-polarised): 45 s on 16 vCPUs (AMD EPYC).", "Together these used 35 vCPU-minutes."]}}